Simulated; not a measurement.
{"formula": "Pd12CuSn3", "space_group": "P4/mmm", "property": "plasma frequency and Fermi velocity", "method": {"name": "r²SCAN", "program": "The DFT code and BoltzTraP2 26.3.1", "known_error": "In our tests on 28 metals, its plasma frequencies missed the measured ones by 13% in the median and were mostly too high, most of all in the magnets Fe and FeSn, at 1.7 and 2.6 times the measured."}, "notes": ["BoltzTraP2 interpolated the bands from 3655 irreducible k-points. The sums over the Fermi surface are at 300 K, without spin–orbit coupling. The plasma frequency is Drude's, unscreened. All electrons are taken to have one mean free path λ, which isn't calculated. Correlations that make electrons heavier are left out."], "structure": {"cell": {"a": 3.994, "c": 15.621}, "sites": [["Pd", "1a", 0, 0, 0], ["Pd", "1b", 0, 0, 0.5], ["Pd", "2g", 0, 0, 0.2454], ["Pd", "4i", 0, 0.5, 0.1175], ["Pd", "4i", 0, 0.5, 0.3718], ["Cu", "1c", 0.5, 0.5, 0], ["Sn", "1d", 0.5, 0.5, 0.5], ["Sn", "2h", 0.5, 0.5, 0.2414]], "relaxed_in": "r²SCAN", "starting_structure": "a calculated one from the Alexandria database"}, "values": {"plasma_frequency_eV": 2.85, "rms_fermi_velocity_1e5_m_per_s": 2.47, "resistivity_times_mean_free_path_1e-16_ohm_m2": 17.8, "lowest_plasma_frequency_eV": 2.56, "highest_plasma_frequency_eV": 2.99, "resistivity_times_mean_free_path_along_best_axis_1e-16_ohm_m2": 16.7, "resistivity_times_mean_free_path_along_worst_axis_1e-16_ohm_m2": 20.6}, "ground_state": {"method": "r²SCAN", "program": "dft", "energy_above_hull_meV_per_atom": 29, "magnetic_order": "none"}, "notes_on_the_results": {"notes": ["The plasma frequency is 2.99 eV in the ab plane and 2.56 along c, with a root mean square of 2.85. On their own k-mesh, these sums have 0.80 states per eV and atom at the Fermi level.", "The resistivity times λ is 16.7 × 10⁻¹⁶ Ω m² in the ab plane and 20.6 along c, with a harmonic mean of 17.8."]}, "run_times": {"this_property": ["r²SCAN single point with band energies, 18 runs (16 atoms, 196 k-points): from 12 s (bands at 98 k-points) to 1.8 min (bands at 320 k-points) on 16 vCPUs, summing to 13 min.", "BoltzTraP2, band interpolation and Boltzmann transport, 5 runs (16 atoms, 11 bands): from 3 s (44 irreducible k-points) to 14 s (1,356 irreducible k-points) on 4 vCPUs (Intel Xeon), summing to 29 s.", "BoltzTraP2, band interpolation and Boltzmann transport (16 atoms, 11 bands, 3,655 irreducible k-points): 59 s on 32 vCPUs (Intel Xeon).", "Together these used 4.1 vCPU-hours."]}}